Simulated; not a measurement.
{"formula": "CaMo(BO3)2", "space_group": "C2/c", "property": "phonon spectrum", "method": {"name": "harmonic phonons by finite displacements in r²SCAN+U", "program": "Our DFT code for the forces and phonopy 4.13 for the interpolation, with our own scripts for the force constants and sums", "known_error": "In our tests of r²SCAN, 11 of 136 crystals with a measured structure had an imaginary mode, and in 7 crystals whose lowest mode was at 20i to 73i cm⁻¹, VASP's lay within 9 cm⁻¹ of it."}, "notes": ["The force constants are from frozen waves at 6 distinct wavevectors, on a superlattice that is at least 12 Å across.", "The LO–TO splitting is from Born charges and ε∞ found by perturbation theory in our DFT code with PBEsol+U, on the crystal as relaxed in PBEsol+U, with a U of 4.38 eV on Mo, so the longitudinal modes and the highest frequency are less sure than the rest.", "The optical frequencies at Γ are without the shift of the longitudinal modes.", "The zone's boundary is listed only where a wave doubles the cell.", "The dispersion's lines are in the reciprocal axes of the conventional cell, and run from Γ up to the wave that doubles the primitive cell. A point with * is interpolated, which is least sure for the lowest branches, and can make a real mode imaginary. At ζ = 0 the longitudinal modes have their shift for that direction.", "A negative frequency is an imaginary one.", "Wavevectors q are in the reciprocal axes of the conventional cell.", "The remaining notes are on the crystal's structure and ground state.", "The gap in r²SCAN+U may be too narrow, but a U on Mo or W can also open a gap in a crystal that is really a metal.", "r²SCAN+U can choose the wrong magnetic order, or give one to a crystal that really has none."], "caution": "Some of these results are doubtful; see the notes after them.", "values": {"has_imaginary_modes": true, "most_imaginary_frequency_cm-1": -231, "most_imaginary_at": "q = (1, 0, 0)", "highest_frequency_cm-1": 1460, "optical_frequencies_at_gamma_cm-1": [57, 86, 111, 133, 159, 172, 179, 191, 195, 196, 198, 220, 223, 231, 237, 239, 241, 246, 257, 282, 288, 296, 296, 321, 327, 329, 358, 359, 377, 383, 423, 462, 479, 547, 577, 589, 603, 622, 667, 672, 687, 707, 721, 730, 742, 955, 974, 993, 1010, 1174, 1228, 1228, 1234, 1244, 1258, 1265, 1369], "highest_longitudinal_frequency_at_gamma_cm-1": 1460, "frequencies_at_zone_boundary_cm-1": {"q = (1, 0, 0)": [-231, -126, 85, 90, 129, 142, 143, 148, 164, 179, 180, 196, 200, 204, 214, 227, 231, 235, 237, 251, 260, 265, 266, 299, 303, 308, 326, 332, 333, 352, 395, 406, 426, 428, 445, 493, 579, 581, 581, 594, 659, 660, 663, 676, 704, 723, 729, 748, 974, 989, 990, 1000, 1133, 1156, 1222, 1239, 1239, 1267, 1372, 1445], "q = (1, 0, 1/2)": [-152, -152, 118, 118, 144, 144, 159, 159, 161, 161, 169, 169, 184, 184, 204, 204, 232, 232, 254, 254, 270, 270, 287, 287, 310, 310, 322, 322, 355, 355, 388, 388, 444, 444, 462, 462, 574, 574, 592, 592, 656, 656, 671, 671, 725, 725, 741, 741, 985, 985, 990, 990, 1142, 1142, 1231, 1231, 1265, 1265, 1378, 1378], "q = (1/2, 1/2, 0)": [-81, 72, 73, 96, 105, 113, 120, 150, 168, 175, 182, 197, 206, 209, 213, 213, 221, 241, 248, 254, 256, 267, 285, 293, 296, 311, 321, 324, 341, 348, 378, 390, 397, 448, 456, 492, 557, 577, 578, 596, 653, 656, 678, 680, 710, 720, 730, 744, 968, 979, 994, 1003, 1168, 1225, 1233, 1243, 1251, 1264, 1315, 1436], "q = (1/2, 1/2, 1/2)": [64, 79, 85, 99, 127, 133, 146, 150, 158, 174, 176, 186, 189, 208, 215, 222, 233, 237, 245, 256, 269, 273, 278, 294, 295, 318, 323, 325, 345, 360, 366, 387, 432, 440, 457, 459, 568, 578, 584, 590, 646, 666, 666, 679, 723, 727, 740, 753, 979, 980, 990, 994, 1154, 1220, 1232, 1234, 1251, 1272, 1345, 1371], "q = (0, 0, 1/2)": [80, 80, 87, 87, 114, 114, 123, 123, 157, 157, 182, 182, 209, 209, 216, 216, 231, 231, 257, 257, 264, 264, 281, 281, 309, 309, 326, 326, 358, 358, 375, 375, 426, 426, 474, 474, 570, 570, 585, 585, 657, 657, 678, 678, 723, 723, 752, 752, 979, 979, 988, 988, 1225, 1225, 1239, 1239, 1263, 1263, 1327, 1327]}, "dispersion_cm-1": {"(ζ, 0, 0)": {"ζ = 0": [0, 0, 0, 79, 86, 111, 133, 159, 172, 183, 195, 196, 198, 199, 220, 226, 231, 237, 239, 241, 246, 257, 282, 288, 296, 321, 326, 327, 333, 358, 359, 377, 383, 462, 479, 499, 548, 577, 589, 603, 622, 667, 672, 687, 708, 721, 730, 742, 955, 974, 995, 1010, 1202, 1228, 1234, 1244, 1258, 1265, 1356, 1369], "ζ = 1/2*": [-127, 63, 66, 99, 109, 132, 141, 148, 149, 177, 181, 182, 198, 210, 214, 215, 227, 235, 249, 263, 266, 276, 277, 288, 290, 311, 318, 324, 347, 351, 372, 388, 412, 452, 455, 500, 560, 574, 586, 598, 651, 662, 667, 682, 709, 723, 728, 746, 965, 980, 994, 1003, 1179, 1188, 1229, 1246, 1250, 1264, 1368, 1407], "ζ = 1": [-231, -126, 85, 90, 129, 142, 143, 148, 164, 179, 180, 196, 200, 204, 214, 227, 231, 235, 237, 251, 260, 265, 266, 299, 303, 308, 326, 332, 333, 352, 395, 406, 426, 428, 445, 493, 579, 581, 581, 594, 659, 660, 663, 676, 704, 723, 729, 748, 974, 989, 990, 1000, 1133, 1156, 1222, 1239, 1239, 1267, 1372, 1445]}, "(0, ζ, 0)": {"ζ = 0": [0, 0, 0, 57, 86, 111, 133, 159, 172, 179, 191, 195, 196, 206, 220, 223, 231, 237, 239, 241, 246, 257, 282, 296, 296, 308, 321, 329, 329, 358, 359, 377, 423, 431, 479, 513, 547, 577, 589, 603, 622, 667, 672, 691, 707, 721, 730, 743, 955, 975, 993, 1010, 1174, 1228, 1228, 1244, 1258, 1265, 1282, 1460], "ζ = 1/2*": [-151, -58, 58, 91, 106, 137, 141, 163, 170, 181, 182, 194, 203, 204, 213, 221, 228, 237, 245, 249, 253, 265, 265, 284, 307, 314, 316, 322, 325, 345, 373, 394, 426, 430, 462, 501, 555, 578, 584, 598, 636, 663, 674, 683, 705, 726, 727, 745, 966, 982, 993, 1006, 1156, 1196, 1224, 1228, 1256, 1262, 1333, 1457], "ζ = 1": [-231, -126, 85, 90, 129, 142, 143, 148, 164, 179, 180, 196, 200, 204, 214, 227, 231, 235, 237, 251, 260, 265, 266, 299, 303, 308, 326, 332, 333, 352, 395, 406, 426, 428, 445, 493, 579, 581, 581, 594, 659, 660, 663, 676, 704, 723, 729, 748, 974, 989, 990, 1000, 1133, 1156, 1222, 1239, 1239, 1267, 1372, 1445]}, "(0, 0, ζ)": {"ζ = 0": [0, 0, 0, 86, 102, 111, 133, 159, 172, 188, 195, 196, 198, 213, 220, 231, 233, 237, 241, 246, 252, 257, 282, 288, 296, 302, 321, 327, 358, 359, 376, 377, 383, 462, 479, 483, 552, 577, 589, 603, 622, 667, 672, 687, 721, 730, 742, 753, 955, 974, 994, 1010, 1228, 1228, 1234, 1244, 1258, 1265, 1281, 1369], "ζ = 1/4*": [49, 50, 84, 90, 97, 111, 133, 143, 158, 174, 180, 197, 200, 208, 219, 225, 229, 244, 246, 255, 258, 262, 278, 288, 295, 310, 324, 327, 357, 361, 375, 377, 393, 461, 466, 480, 558, 576, 586, 594, 640, 669, 671, 685, 721, 727, 745, 754, 962, 978, 990, 1003, 1225, 1228, 1233, 1243, 1262, 1263, 1294, 1360], "ζ = 1/2": [80, 80, 87, 87, 114, 114, 123, 123, 157, 157, 182, 182, 209, 209, 216, 216, 231, 231, 257, 257, 264, 264, 281, 281, 309, 309, 326, 326, 358, 358, 375, 375, 426, 426, 474, 474, 570, 570, 585, 585, 657, 657, 678, 678, 723, 723, 752, 752, 979, 979, 988, 988, 1225, 1225, 1239, 1239, 1263, 1263, 1327, 1327]}}, "density_of_states": {"bin_width_cm-1": 100, "percent_of_modes": [4, 16, 19, 12, 7, 7, 7, 7, 0, 6, 1, 2, 8, 2, 1], "percent_imaginary": 1.7}, "mean_frequency_cm-1": null, "zero_point_energy_meV_per_atom": null, "vibrational_entropy_J_per_K_mol_atoms": null, "isochoric_heat_capacity_J_per_K_mol_atoms": null}, "structure": {"cell": {"a": 8.364, "b": 9.18, "c": 6.008, "beta": 105.94}, "sites": [["Ca", "4e", 0, 0.1088, 0.25], ["Mo", "4e", 0, 0.6891, 0.25], ["B", "8f", 0.2141, 0.4091, 0.2181], ["O", "8f", 0.1083, 0.3055, 0.0924], ["O", "8f", 0.1276, 0.1308, 0.658], ["O", "8f", 0.1796, 0.4458, 0.7137]], "relaxed_in": "r²SCAN+U (U = 2.7 eV on Mo)", "starting_structure": "a calculated one from the Alexandria database"}, "ground_state": {"method": "r²SCAN+U", "program": "our DFT code", "energy_above_hull_meV_per_atom": 67, "magnetic_order": "antiferromagnetic"}, "notes_on_the_results": {"notes": ["There are imaginary modes at 3 of the 6 wavevectors that were calculated. The lowest calculated mode is 231i cm⁻¹ at the zone-boundary point q = (1, 0, 0). It has 66% of its kinetic energy on O and 27% on Mo. O moves furthest. So the crystal would distort at 0 K, unless zero-point motion prevents it. Heat can make such a structure stable, which harmonic phonons can't show.", "The sums over the modes don't count as values, since they need every mode to be real. With every imaginary mode, which is 1.7% of all, taken as a real one of the same size, the sums over the zone give a mean frequency of 516 cm⁻¹, a zero-point energy of 95.9 meV per atom, and at 298 K an entropy of 16.1 and a heat capacity of 16.0 J/(K·mol of atoms). The lowest gap in the spectrum runs from 513 to 547 cm⁻¹.", "The forces are those of its calculated antiferromagnetic order at 0 K."]}, "run_times": {"this_property": ["Our DFT code, r²SCAN+U single point, 139 runs (spin-polarised): from 24 s (20 atoms, 128 k-points) to 2.0 min (40 atoms, 64 k-points) on 16 vCPUs, summing to 2.7 h.", "Our DFT code, PBEsol+U single point, 4 runs (20 atoms, spin-polarised): from 10 s (24 k-points, light settings) to 20 s (50 k-points) on 4 vCPUs, summing to 56 s.", "Our DFT code, PBEsol+U single point (20 atoms, 192 k-points, spin-polarised): 25 s on 16 vCPUs (AMD EPYC).", "Our DFT code, PBEsol+U search for the lowest filling of the orbitals, 2 runs (20 atoms, 12 k-points, spin-polarised, light settings): 8 to 43 s each on 4 vCPUs (Intel Xeon).", "Our DFT code, PBEsol+U relaxation (20 atoms, 50 k-points, spin-polarised, 6 steps): 17 s on 16 vCPUs (AMD EPYC).", "Our DFT code, PBEsol+U single point with band energies, 2 runs (20 atoms, 192 k-points, spin-polarised): 23 s (bands at 26 k-points) and 30 s (bands at 89 k-points) on 16 vCPUs (AMD EPYC).", "Our DFT code, PBEsol+U DFPT permittivity and Born charges with their ground state (20 atoms, 75 k-points, further k-points of its own for the field's response, spin-polarised): 64 s on 16 vCPUs (AMD EPYC).", "phonopy, phonon spectrum and thermal properties from given force constants (20 atoms): 21 s on 4 vCPUs (Intel Xeon).", "phonopy, phonon density of states from given force constants (20 atoms): 6 s on 4 vCPUs (Intel Xeon).", "phonopy, phonon dispersion from given force constants (20 atoms): 2 s on 4 vCPUs (Intel Xeon).", "Together these used 44 vCPU-hours."]}}